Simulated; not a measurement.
{"formula": "CuAsTe", "space_group": "C2/m", "property": "electric field gradients and quadrupole couplings", "method": {"name": "r²SCAN", "program": "dft", "known_error": "In our tests on 74 crystals, 83 quadrupole couplings of various elements lay typically 10% from the measured ones, and within 25% four times in five, though small ones can be far off."}, "notes": ["The gradients are for atoms at rest. Vzz is the tensor's principal value of largest size. A coupling is the size of eQVzz/h, for the isotope's tabulated quadrupole moment Q (Stone, IAEA, INDC(NDS)-0833, 2021).", "Spin–orbit coupling is left out, which can move the gradients at and beside Te. In our tests it moved some heavy elements' by next to nothing, and Bi's in Bi₂Se₃ by over half."], "caution": "Some of these results are doubtful; see the notes after them.", "structure": {"cell": {"a": 6.012, "b": 12.913, "c": 3.99, "beta": 109.35}, "sites": [["Cu", "4g", 0, 0.1562, 0], ["As", "4i", 0.1392, 0, 0.8136], ["Te", "4h", 0, 0.2802, 0.5]], "relaxed_in": "r²SCAN", "starting_structure": "a calculated one from the Alexandria database"}, "values": {"sites": {"Cu": {"Vzz_1e21_V_per_m2": 4.13, "asymmetry": 0.02, "Vzz_axis": "along a", "isotope": "63Cu", "quadrupole_coupling_size_MHz": 22.0, "highest_NQR_line_MHz": 11.0}, "As": {"Vzz_1e21_V_per_m2": 10.4, "asymmetry": 0.17, "isotope": "75As", "quadrupole_coupling_size_MHz": 77.9, "highest_NQR_line_MHz": 39.1}, "Te": {"Vzz_1e21_V_per_m2": 52.2, "asymmetry": 0.07}}}, "ground_state": {"method": "r²SCAN", "program": "dft", "energy_above_hull_meV_per_atom": 103, "magnetic_order": "none"}, "notes_on_the_results": {"notes": ["By Löwdin's projections, Cu's d orbitals hold 9.69 electrons, and dxy + dx²−y² − (dxz + dyz)/2 − dz² is −0.02, with z along the axis of Vzz. These counts move charge from anions to cations, so they compare only between sites with like neighbours, and to about 0.03 electron. A positive imbalance makes Vzz more positive, but uneven p orbitals, which aren't counted, often outweigh it.", "At As and Te, a coarser mesh of k-points may change the gradient by up to a quarter, or by 0.04 × 10²¹ V/m² where it is small.", "The remaining notes are on the crystal's structure and ground state.", "The crystal lies 103 meV per atom above another structure of this formula, one from the Materials Project in space group Pnma."]}, "run_times": {"this_property": ["r²SCAN single point with electric field gradients, 2 runs (6 atoms): 14 s (1,296 k-points) and 37 s (3,000 k-points) on 16 vCPUs (AMD EPYC).", "r²SCAN single point (6 atoms, 648 k-points): 44 s on 4 vCPUs (AMD EPYC).", "Together these used 17 vCPU-minutes."]}}